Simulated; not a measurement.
{"formula": "Ca3Ag7Ga4", "space_group": "C2/m", "property": "Bader charges", "method": {"name": "r²SCAN, with Bader's analysis of the density", "program": "our DFT code", "known_error": "In our tests on over 100 crystals, our DFT code's and VASP's mean charges of an element differed by 0.01 e in the median, and by about 0.3 e at most, in perchlorates, where our DFT code's match a calculation with all the electrons."}, "notes": ["Sites are numbered by element in the order of the structure's list, and are given only where an element's atoms differ by 0.05 e or more.", "A Bader charge is not an oxidation state: in a salt it's usually smaller, and in an alloy it also counts how the atoms share the space.", "Our own script averages the atoms' charges, and gives any maximum of the density on a bond between two like atoms of a non-metal or metalloid to those atoms.", "Electrons between the atoms, as in an electride, count as an atom's unless the density has a maximum there."], "values": {"mean_charges_e": {"Ca": 1.41, "Ag": -0.52, "Ga": -0.15}, "charges_of_unlike_sites_e": {"Ag1": -0.39, "Ag2": -0.57, "Ag3": -0.67, "Ag4": -0.38, "Ga1": -0.17, "Ga2": -0.12}, "mean_basin_volumes_Å3": {"Ca": 14.3, "Ag": 22.8, "Ga": 20.2}}, "structure": {"cell": {"a": 16.33, "b": 4.51, "c": 9.267, "beta": 123.84}, "sites": [["Ca", "2a", 0, 0, 0], ["Ca", "4i", 0.3065, 0, 0.3064], ["Ag", "2c", 0, 0, 0.5], ["Ag", "4i", 0.1349, 0, 0.8621], ["Ag", "4i", 0.3226, 0, 0.6836], ["Ag", "4i", 0.4992, 0, 0.2905], ["Ga", "4i", 0.1269, 0, 0.4072], ["Ga", "4i", 0.3281, 0, 0.9715]], "relaxed_in": "r²SCAN", "starting_structure": "a calculated one from the Alexandria database"}, "ground_state": {"method": "r²SCAN", "program": "our DFT code", "energy_above_hull_meV_per_atom": 34, "magnetic_order": "none"}, "run_times": {"this_property": ["Our DFT code, r²SCAN single point with Bader charges (14 atoms, 324 k-points): 28 s on 16 vCPUs (Intel Xeon)."]}}